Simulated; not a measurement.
{"property": "adsorption energy", "adsorbate": "CoCp2", "adsorbate_name": "bis(cyclopentadienyl)cobalt", "adsorbate_formula": "C10H10Co", "surface": "bare monoclinic ZrO₂(-111)", "series": ["Adsorption of compounds of Co on bare monoclinic ZrO₂(-111), changing the ligands", "Adsorption of the compounds MCp2 on bare monoclinic ZrO₂(-111), changing the central atom M", "Adsorption of CoCp2 on bare oxides, changing the oxide", "Adsorption of CoCp2 on monoclinic ZrO₂(-111), changing how the surface is ended"], "definition": "The energy of the slab with one adsorbate, less those of the relaxed clean slab and the free adsorbate, so that a negative one means binding. It has no zero-point, thermal or spin–orbit term.", "method": "Plane-wave PAW DFT, with a dipole correction and Gaussian smearing of 0.01 eV, extrapolated to none. r²SCAN+rVV10 relaxed the slabs at a cutoff of 570 eV with the Γ point. rev-vdW-DF2, RPBE-D3, HSE06-D3 and ωB97M-V are self-consistent single points on those structures, at 510 eV (570 for ωB97M-V). D3 is the dftd3 library's, with zero damping for RPBE and Becke–Johnson damping for HSE06. The free adsorbate is in a box, at Γ, relaxed from a conformer that the learned potential OrbMol chose. The DFT code's cutoffs are the middle of a smooth edge, and its single points have its search for lower electronic states. Its runs with the adsorbate are spin-polarised, with the total moment held.", "slab": "The slab was cut from the bulk crystal, with 3 trilayers, of which the lowest is held. Its back is bare and relaxed. Its cell has 72 O and 36 Zr, and one adsorbate on one side, which is 0.75 per nm².", "search": "The learned potential PET-MAD with D3 and another learned potential proposed poses from 240 starts and 48 further moves. DFT took a few steps in 14 trials, and went on to relax 4. The search was for the whole molecule, and didn't look for its reactions, whose products may lie much lower. A further search with PET-MAD, from 80 more starts, let the molecule's ligands slip on its metal, and DFT's trials include its best whole poses. Starts were put in contact, so a barrier may lie between the gas and a structure here.", "known_errors": "Against 25 measured energies of small molecules on bare MgO, TiO₂ and ZnO, r²SCAN+rVV10 passed our check. It missed them by 0.12 eV on average (20% of their mean), always binding too strongly, and changes between like cases by 0.08 eV (23%). The other methods' errors in the energies were 9% in rev-vdW-DF2, 17% in RPBE-D3, 24% in HSE06-D3 and 19% in ωB97M-V. None of those adsorbates had Co, so this case counts as unchecked. In 76 adsorptions of molecules on silicon and, less often, its oxide and nitride, mostly weak ones, the mean differences from our values corrected to CCSD(T) were 8% (0.05 eV) for r²SCAN+rVV10, 10% for rev-vdW-DF2, 12% for ωB97M-V, 15% for RPBE-D3 and 17% for HSE06-D3. In 70 random cases, two searches that were at least as thorough as this one differed by over 0.05 eV in five (by up to 1.2 eV, or about 50%), and in a sixth only one of them found a minimum with the molecule whole. So a lower structure is missed in a few per cent or more. In 25 cases, 1.3 to 2 times the area moved the energy by 0.02 eV on average (1%), and 0.19 at most. In 27 cases on nine crystalline faces, a slab half as thick again moved it by 0.01 eV on average (1%) and 0.08 at most, but on rutile TiO₂(110) the thickness moved it by up to 0.3 eV (12%).", "adsorption_energy_eV": {"r²SCAN+rVV10": -1.08, "rev-vdW-DF2": -0.9, "RPBE-D3": -0.88, "HSE06-D3": -1.16, "ωB97M-V": -1.12}, "agreement": "The 5 functionals agree on the sign. They span 0.28 eV, or 26% of r²SCAN+rVV10's value.", "log10_of_the_desorption_rate_per_s": {"about": "Only an estimate, which takes the binding energy for the barrier. Its prefactor of 1e16 per second is assumed, and could be off by two or three powers of ten. Each 0.1 eV of error in the energy is about another, and r²SCAN+rVV10 mostly binds too strongly, so the true rate is probably higher, and may lie outside the range. A reaction may come first.", "150 °C": {"r²SCAN+rVV10": 3, "range_over_the_functionals": [2, 6]}, "300 °C": {"r²SCAN+rVV10": 7, "range_over_the_functionals": [6, 8]}}, "in_r²SCAN+rVV10": {"geometry": {"about": "A bond here is a distance within 0.4 Å of the sum of two covalent radii, or 0.3 Å with H, and a partial one within about 0.7 Å.", "binding": "Its C is near enough to the surface's Zr for a long or partial bond.", "bonds_to_the_surface": {"adsorbate C (which had bonds to 2 C, 1 H and 1 Co) to surface Zr (which had bonds to 6 O)": {"ang": [2.98], "bond_index_ICOBI": [0.08]}}, "height_of_its_lowest_C_over_the_outermost_O_ang": 1.55, "its_most_changed_bonds_free_and_adsorbed_ang": {"Co–C": [[2.091, 2.045], [2.092, 2.059], [2.065, 2.09], [2.123, 2.102]], "C–C": [[1.405, 1.425], [1.424, 1.439], [1.436, 1.422], [1.424, 1.437]]}, "largest_move_in_the_slab_but_for_H_ang": {"O": 0.15}, "shortest_distance_to_its_periodic_images_ang": 7.65}, "parts_of_the_energy_eV": {"straining_the_slab": 0.14, "straining_the_adsorbate": 0.03, "joining_the_two_in_those_shapes": -1.25}, "rVV10's_term_within_the_whole_eV": -0.51, "bader_charges_e": {"net_on_the_adsorbate's_atoms": 0.07, "at_its_closest_bonds_before_and_after": {"adsorbate C (which had bonds to 2 C, 1 H and 1 Co)": [-0.1, -0.18], "surface Zr (which had bonds to 6 O)": [2.65, 2.64]}}, "dipole_of_the_free_adsorbate_debye": 0.04, "shift_of_the_vacuum_level_on_adsorption_eV": -0.68, "moments_muB": {"free_adsorbate": 1.0, "clean_slab": 0.0, "slab_with_the_adsorbate": 1.0, "of_which_on_the_adsorbate_by_hirshfeld": 0.95}, "other_relaxed_structures": [{"binding": "1 of its C is bonded to 1 Zr of the surface.", "closest_bonds": ["adsorbate C (which had bonds to 2 C, 1 H and 1 Co) to surface Zr (which had bonds to 6 O), 2.88 Å"], "energy_from_the_same_zero_eV": -1.04}], "structure": {"about": "In Å, from the slab's nearest atom, with z along the outward normal.", "cell_ang": [[11.97, 0.0, 0.0], [-4.981, 11.115, 0.0], [0.0, 0.0, 30.0]], "adsorbate": ["Co -0.21 -3.64 3.42", "C 0.78 -3.62 1.56", "C -0.26 -2.64 1.64", "C -1.51 -3.32 1.77", "C -1.21 -4.69 1.99", "C 0.20 -4.89 1.82", "H 1.84 -3.42 1.51", "H -0.13 -1.57 1.49", "H -2.48 -2.85 1.90", "H -1.93 -5.47 2.19", "H 0.70 -5.84 1.87", "C -0.01 -2.25 4.92", "C -1.16 -3.03 5.22", "C -0.73 -4.38 5.27", "C 0.70 -4.41 5.14", "C 1.15 -3.10 4.93", "H 0.00 -1.18 4.75", "H -2.18 -2.68 5.28", "H -1.36 -5.24 5.43", "H 1.32 -5.30 5.15", "H 2.16 -2.78 4.75"], "nearest_atoms_of_the_slab": ["O 0.00 0.00 0.00", "O 2.94 -4.72 -0.54", "O -0.67 -7.38 0.01", "O -0.15 -2.46 -1.27", "Zr -2.15 -3.07 -1.12", "Zr 1.02 -4.28 -1.38", "O -0.93 -4.83 -1.04", "O -2.76 -0.96 -0.50", "O -3.37 -4.64 -0.44", "Zr -2.20 -6.51 -0.91", "Zr 1.10 -0.81 -1.45", "O 2.97 -0.90 -0.43", "Zr 4.14 -2.80 -0.90", "Zr -1.53 0.91 -0.90", "O 2.25 -2.72 -2.12", "O 2.30 -8.31 -0.42", "O 1.45 -6.30 -1.93"]}}, "orbital_levels_from_the_vacuum_eV": {"about": "A thin slab's edges differ from a thick crystal's, and may be those of either face. An empty level within 1.2 eV of the vacuum is left out.", "r²SCAN+rVV10": {"clean_slab_over_the_whole_zone": {"highest_filled": -6.85, "lowest_empty": -2.74}, "free_adsorbate": {"highest_filled": -3.04, "lowest_empty": -2.17}, "with_the_adsorbate_on_the_mesh": {"highest_filled": -3.65, "lowest_empty": -2.59, "shares_of_those_on_the_adsorbate": [0.94, 0.93]}}, "HSE06": {"clean_slab_over_the_whole_zone": {"highest_filled": -7.54, "lowest_empty": -2.34}, "free_adsorbate": {"highest_filled": -3.93, "lowest_empty": -1.5}, "with_the_adsorbate_on_the_mesh": {"highest_filled": -4.48, "lowest_empty": -1.96, "shares_of_those_on_the_adsorbate": [0.95, 0.86]}}}, "runs_below": "They are those on the slab with its adsorbate, and any that ran out of memory. The references' had like inputs, and are left out with their warnings. The first steps were stopped after six on purpose, which the DFT code can call a failure.", "run_times": ["relaxations with a learned potential, and not DFT (129 atoms): 47 s on one shared H100.", "search for poses with the learned potential PET-MAD-S 1.6.0 and D3, 2 runs (129 atoms): 1,428 to 1,671 s each on 16 vCPUs (AMD EPYC).", "r²SCAN+rVV10 first steps from several poses in the DFT code, 4 runs (129 atoms): 569 to 1,778 s each on 8 vCPUs (AMD EPYC, Intel Xeon).", "r²SCAN+rVV10 relaxation, 6 runs (129 atoms): 1,158 to 2,557 s each on 8 vCPUs (AMD EPYC, Intel Xeon).", "r²SCAN+rVV10 single point, 2 runs (129 atoms): 553 to 569 s each on 8 vCPUs (AMD EPYC, Intel Xeon).", "rev-vdW-DF2 and RPBE single points (129 atoms): 151 s on 8 vCPUs (AMD EPYC).", "HSE06 single point (129 atoms): 28 s on one H200.", "ωB97M-V single point (129 atoms): 115 s on one H200."]}